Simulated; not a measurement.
{"material": "amorphous SiO₂/largely crystalline HfO₂ with an oxide layer of 75% Sm and 25% Ta", "family": "dipole layers between amorphous silica and largely crystalline hafnia", "design": {"dopant": "Sm", "codopant": "Ta", "share": 25}, "added_cations_1e14_per_cm2": {"Sm": 5.44, "Ta": 1.81}, "method": "Learned potentials made this structure. NEP89 quenched the two films, and PET-MAD relaxed them, and then, with every mass set to 25 u, melted the middle of the stack at 5000 K, held it at 3200 K for 4.5 ps, cooled it to 1400 K in 9 ps and then to 100 K, and relaxed it. r²SCAN in our DFT code at 500 eV (PAW, Γ point, dipole correction) then relaxed it for up to 12 steps, towards 0.12 eV/Å. Atoms tagged 0 stayed where the potentials put them, and those tagged 2 moved as one body. The undoped stacks' and crystalline oxides' values were calculated beforehand in our DFT code, with the same PAW files. A threshold shift is the vacuum step of a blank, which is the same stack with a layer of HfO₂, less this stack's. The learned potential is poor for open 4f shells, so it melted Y in place of Sm, and only the DFT relaxation tells the two apart. There Sm is trivalent, with its 4f electrons held in the core, so their levels are left out of the gap.", "check_against_measurements": "This method missed its check: for six elements, differences between mean shifts were 0.32 V off, where 0.25 was allowed and predicting no change gives 0.44. That supports a large change's direction, and not its size. The other quantities are unchecked. No measured shift was compared for Sm.", "limits": "There is no silicon channel, gate metal or fixed charge, and the layer was put at the interface by hand. The potentials have no explicit long-range electrostatics. PET-MAD's energies favour large dipoles more than r²SCAN's do, so it probably exaggerates differences between layers. The slab's free faces can set its gap. The melt's height is fixed by an assumed volume for each oxide, which the added thickness mostly repeats.", "note": "This is one small glass. Its step scatters from glass to glass by 0.6 to 1.2 V, depending on the layer, so only the mean of many is a prediction. A state's shares are as our DFT code divides it among the atoms, and another division would give other shares.", "caution": "Some of these results are doubtful; see the notes after them.", "zero_of_the_shifts": "The blank only adds HfO₂ to HfO₂, which should shift nothing, yet its vacuum step lies 0.26 ± 0.05 V from that of the stack with no layer, for an unknown cause. So the zero of these shifts is unsure by about that much, and those from the blank were mostly more negative than the measured ones.", "threshold_shift_of_all_cells_V": {"mean": -0.351, "standard_error": 0.07, "cells": 128, "mean_from_the_stack_with_no_layer": -0.087}, "r2SCAN": {"vacuum_step_hafnia_less_silica_eV": -0.772, "slab_gap_eV": 3.764, "highest_filled_state_shares": {"O": 0.95, "Si": 0.0, "Hf": 0.05, "Ta": 0.0, "Sm": 0.0}, "lowest_empty_state_shares": {"O": 0.42, "Si": 0.01, "Hf": 0.07, "Ta": 0.22, "Sm": 0.29}, "threshold_shift_V": -0.872, "largest_force_left_eV_per_angstrom": 0.099, "dopants": {"Sm": {"effective_coordination_number": 5.72, "oxygen_bond_angstrom": 2.337, "share_of_its_oxygens_on_Si": 0.33, "share_of_its_oxygens_on_Hf": 0.46}, "Ta": {"effective_coordination_number": 4.98, "oxygen_bond_angstrom": 1.943, "share_of_its_oxygens_on_Si": 0.0, "share_of_its_oxygens_on_Hf": 0.55}}, "Si_O_Si_bridges": 44, "oxygens_on_one_Si": 8, "O_O_bonds": 0}, "structure_from_the_learned_potentials": {"cell_angstrom": [10.5, 10.5, 30.0], "elements": "O O O O O O Si Si Si O O O Si O Si Si Si Si O O O O O Si O O O Si O O Si O O O Si O O O Si O O Si O O O O O Si Si O Si O O O O O Si O O Si O Si O Si Si Si O O Si O O O O Hf Hf O Hf Hf O O Hf O O O Hf O O O O O O O Hf O Hf O O O O O Hf Hf O O O Hf Hf Hf O Hf O Hf O O O Hf O Hf O O O O O Hf O O O O O Hf O O Hf O Hf O O O Hf O O Hf Hf O O O O Ta Sm O O Sm O O O O Sm O Ta Sm Sm O Sm O O O", "tags": "1100110000001101000110000111010110110110110000010000101110000101010101111222211212222121212221212122212221121111211212122121111222121111111122121111111111111111111111", "positions_angstrom": [[0.165, 5.558, 12.764], [2.942, 4.509, 10.204], [2.245, 6.961, 6.214], [9.739, 0.756, 5.427], [1.404, 0.337, 12.347], [7.538, 10.082, 9.934], [4.377, 3.445, 6.995], [8.325, 4.834, 6.776], [2.793, 5.748, 7.142], [3.972, 4.904, 6.363], [1.731, 2.239, 9.066], [9.006, 8.667, 5.755], [5.227, 10.003, 12.242], [0.744, 7.63, 16.197], [6.05, 4.673, 9.004], [8.008, 10.402, 11.462], [5.438, 9.182, 6.832], [8.047, 7.608, 6.552], [8.058, 1.578, 7.198], [2.186, 2.66, 11.765], [3.162, 6.946, 10.975], [2.16, 9.079, 7.965], [0.265, 2.458, 7.004], [9.608, 6.411, 8.787], [4.755, 3.789, 8.556], [6.854, 3.75, 10.17], [2.791, 1.977, 14.191], [0.568, 9.658, 11.654], [3.973, 8.956, 6.156], [6.625, 3.034, 12.987], [6.451, 1.424, 7.076], [8.075, 1.557, 11.55], [0.379, 4.016, 10.499], [10.213, 9.863, 7.634], [9.963, 4.967, 11.454], [8.737, 3.999, 12.002], [1.187, 9.284, 5.557], [5.356, 5.86, 9.866], [1.682, 1.783, 13.015], [9.506, 5.06, 7.888], [9.399, 6.078, 10.366], [2.914, 7.816, 12.279], [5.422, 9.258, 8.475], [1.712, 4.614, 7.614], [3.032, 2.526, 6.882], [6.487, 8.022, 6.425], [5.645, 2.652, 6.364], [3.704, 5.906, 9.899], [9.346, 2.083, 6.338], [3.34, 6.514, 8.455], [2.411, 8.58, 6.429], [6.914, 4.845, 7.623], [6.857, 9.702, 12.389], [8.411, 7.38, 8.161], [0.672, 9.583, 10.055], [9.461, 9.823, 11.949], [1.834, 3.332, 10.356], [0.404, 7.352, 8.558], [8.251, 6.157, 5.839], [1.647, 2.975, 7.636], [6.047, 0.08, 6.272], [4.011, 6.899, 14.906], [5.942, 1.275, 8.609], [7.405, 3.109, 11.572], [10.173, 9.781, 6.013], [6.0, 10.392, 9.446], [8.738, 3.546, 5.854], [5.027, 10.498, 10.707], [0.667, 8.96, 8.578], [0.336, 2.166, 13.855], [2.924, 6.848, 13.617], [4.845, 0.625, 13.238], [5.482, 2.492, 18.984], [1.998, 4.48, 23.04], [8.995, 4.474, 23.046], [0.246, 0.339, 22.749], [0.251, 7.064, 24.142], [7.216, 9.672, 20.121], [5.185, 6.872, 20.255], [7.249, 5.589, 22.762], [9.163, 1.366, 18.376], [7.249, 0.34, 22.755], [5.5, 5.92, 24.573], [0.23, 3.06, 22.558], [3.747, 1.811, 24.141], [3.628, 9.53, 18.735], [1.996, 0.671, 24.558], [8.665, 4.323, 15.288], [5.494, 3.108, 24.526], [1.959, 9.614, 20.891], [2.006, 8.364, 24.505], [3.765, 8.313, 22.553], [0.242, 1.812, 24.14], [2.761, 7.101, 18.437], [3.756, 7.066, 24.141], [7.882, 1.164, 20.017], [9.001, 8.361, 24.518], [5.901, 5.642, 17.708], [2.002, 5.924, 24.564], [1.989, 3.11, 24.508], [5.501, 9.726, 23.037], [1.652, 5.599, 19.407], [8.997, 0.666, 24.566], [3.75, 0.34, 22.747], [5.506, 8.362, 24.516], [7.084, 3.052, 20.168], [4.382, 4.446, 17.004], [5.5, 4.475, 23.049], [7.474, 8.272, 16.055], [4.523, 0.889, 18.001], [2.088, 4.311, 20.922], [3.757, 3.32, 20.371], [5.492, 0.665, 24.564], [3.321, 5.607, 15.717], [3.252, 1.537, 19.633], [7.245, 1.812, 24.148], [5.408, 9.578, 20.9], [8.996, 9.725, 23.039], [8.224, 3.144, 18.274], [9.004, 5.918, 24.57], [3.755, 3.061, 22.56], [0.342, 4.334, 18.487], [3.753, 5.588, 22.756], [2.317, 8.56, 17.177], [0.645, 9.144, 18.623], [0.281, 1.523, 19.379], [7.643, 7.958, 19.11], [8.988, 3.109, 24.524], [7.243, 3.059, 22.563], [1.999, 9.73, 23.033], [5.23, 0.306, 16.157], [0.247, 5.586, 22.756], [3.742, 8.162, 20.362], [3.749, 2.51, 16.75], [0.334, 8.253, 20.526], [9.128, 9.403, 20.87], [10.381, 6.761, 19.353], [3.323, 4.457, 18.751], [1.754, 0.297, 19.257], [5.496, 4.159, 20.913], [0.245, 8.311, 22.556], [7.253, 7.066, 24.148], [6.788, 6.198, 19.404], [7.255, 8.31, 22.558], [8.726, 10.127, 17.466], [0.766, 4.315, 15.967], [7.958, 4.823, 20.256], [9.608, 4.168, 17.108], [8.698, 2.516, 14.169], [1.374, 8.363, 12.266], [4.185, 8.768, 12.466], [7.035, 5.782, 15.703], [7.613, 0.847, 15.183], [5.773, 3.95, 15.676], [3.63, 8.224, 15.746], [8.669, 5.856, 17.331], [1.579, 2.196, 15.992], [6.327, 10.326, 18.295], [7.038, 10.046, 16.404], [9.431, 7.918, 17.558], [5.069, 2.067, 14.646], [2.196, 0.313, 17.199], [1.07, 5.975, 14.672], [5.508, 6.702, 14.504], [9.899, 2.177, 16.621], [2.035, 7.055, 20.845]]}, "structure_after_r2SCAN": {"cell_angstrom": [10.5, 10.5, 30.0], "elements": "O O O O O O Si Si Si O O O Si O Si Si Si Si O O O O O Si O O O Si O O Si O O O Si O O O Si O O Si O O O O O Si Si O Si O O O O O Si O O Si O Si O Si Si Si O O Si O O O O Hf Hf O Hf Hf O O Hf O O O Hf O O O O O O O Hf O Hf O O O O O Hf Hf O O O Hf Hf Hf O Hf O Hf O O O Hf O Hf O O O O O Hf O O O O O Hf O O Hf O Hf O O O Hf O O Hf Hf O O O O Ta Sm O O Sm O O O O Sm O Ta Sm Sm O Sm O O O", "tags": "1100110000001101000110000111010110110110110000010000101110000101010101111222211212222121212221212122212221121111211212122121111222121111111122121111111111111111111111", "positions_angstrom": [[0.171, 5.606, 12.587], [2.953, 4.53, 10.224], [2.245, 6.961, 6.214], [9.739, 0.756, 5.427], [1.182, 0.425, 12.441], [7.482, 10.051, 9.948], [4.377, 3.445, 6.995], [8.325, 4.834, 6.776], [2.793, 5.748, 7.142], [3.972, 4.904, 6.363], [1.731, 2.239, 9.066], [9.006, 8.667, 5.755], [5.139, 10.114, 12.265], [0.617, 8.382, 16.121], [6.05, 4.673, 9.004], [7.9, 10.408, 11.48], [5.438, 9.182, 6.832], [8.047, 7.608, 6.552], [8.058, 1.578, 7.198], [2.075, 2.67, 11.723], [3.167, 6.969, 11.037], [2.16, 9.079, 7.965], [0.265, 2.458, 7.004], [9.608, 6.411, 8.787], [4.755, 3.789, 8.556], [6.892, 3.757, 10.098], [2.683, 2.121, 14.152], [0.47, 9.723, 11.653], [3.973, 8.956, 6.156], [6.585, 3.324, 12.886], [6.451, 1.424, 7.076], [7.902, 1.556, 11.524], [0.38, 4.084, 10.337], [10.213, 9.863, 7.634], [9.958, 4.97, 11.331], [8.787, 3.959, 11.893], [1.187, 9.284, 5.557], [5.347, 5.855, 9.875], [1.533, 1.904, 13.029], [9.506, 5.06, 7.888], [9.314, 6.101, 10.338], [2.832, 7.886, 12.306], [5.422, 9.258, 8.475], [1.712, 4.614, 7.614], [3.032, 2.526, 6.882], [6.487, 8.022, 6.425], [5.645, 2.652, 6.364], [3.699, 5.939, 9.924], [9.346, 2.083, 6.338], [3.34, 6.514, 8.455], [2.411, 8.58, 6.429], [6.914, 4.845, 7.623], [6.75, 9.704, 12.403], [8.411, 7.38, 8.161], [0.65, 9.614, 10.056], [9.358, 9.807, 11.925], [1.826, 3.363, 10.318], [0.404, 7.352, 8.558], [8.251, 6.157, 5.839], [1.647, 2.975, 7.636], [6.047, 0.08, 6.272], [3.909, 7.234, 14.949], [5.942, 1.275, 8.609], [7.394, 3.134, 11.511], [10.173, 9.781, 6.013], [5.962, 10.401, 9.455], [8.738, 3.546, 5.854], [4.982, 10.567, 10.704], [0.667, 8.96, 8.578], [0.234, 2.469, 13.836], [2.772, 7.01, 13.705], [4.882, 0.796, 13.235], [5.375, 3.302, 18.829], [1.822, 5.287, 22.97], [8.819, 5.28, 22.976], [0.07, 1.145, 22.678], [0.076, 7.87, 24.071], [7.077, 10.409, 20.116], [5.009, 7.632, 20.303], [7.073, 6.396, 22.691], [8.968, 2.109, 18.292], [7.073, 1.147, 22.685], [5.325, 6.726, 24.502], [0.055, 3.867, 22.487], [3.572, 2.617, 24.071], [3.493, 10.259, 18.688], [1.82, 1.477, 24.488], [8.868, 5.318, 15.066], [5.319, 3.915, 24.455], [1.802, 10.395, 20.831], [1.83, 9.17, 24.434], [3.589, 9.119, 22.482], [0.066, 2.618, 24.07], [2.646, 7.864, 18.407], [3.58, 7.872, 24.07], [7.737, 1.928, 19.957], [8.826, 9.167, 24.448], [5.985, 6.223, 17.846], [1.826, 6.73, 24.494], [1.814, 3.917, 24.437], [5.326, 10.532, 22.966], [1.583, 6.36, 19.335], [8.822, 1.472, 24.496], [3.575, 1.147, 22.676], [5.33, 9.168, 24.446], [6.998, 3.829, 20.141], [4.659, 4.79, 17.18], [5.325, 5.281, 22.979], [7.331, 8.906, 16.025], [4.418, 1.522, 17.988], [1.965, 5.079, 20.856], [3.602, 4.064, 20.307], [5.317, 1.472, 24.494], [3.637, 5.959, 15.913], [3.118, 2.284, 19.526], [7.069, 2.618, 24.078], [5.238, 10.395, 20.836], [8.821, 10.531, 22.969], [8.16, 3.945, 18.277], [8.828, 6.725, 24.5], [3.58, 3.868, 22.49], [0.291, 5.034, 18.467], [3.577, 6.394, 22.686], [2.22, 9.231, 17.055], [0.533, 9.848, 18.595], [0.156, 2.271, 19.149], [7.448, 8.67, 19.14], [8.813, 3.915, 24.454], [7.068, 3.865, 22.493], [1.824, 10.536, 22.962], [5.006, 0.72, 16.174], [0.072, 6.393, 22.685], [3.585, 8.934, 20.328], [3.754, 3.016, 16.657], [0.206, 8.98, 20.479], [8.99, 10.171, 20.799], [10.263, 7.462, 19.342], [3.237, 5.168, 18.682], [1.611, 1.011, 19.153], [5.37, 4.944, 20.805], [0.07, 9.118, 22.485], [7.078, 7.872, 24.077], [6.648, 6.914, 19.565], [7.079, 9.116, 22.488], [8.565, 10.876, 17.38], [0.766, 5.017, 15.964], [7.928, 5.547, 20.368], [9.59, 4.919, 17.101], [8.622, 3.212, 14.274], [1.26, 8.412, 12.276], [3.989, 8.97, 12.456], [6.956, 6.471, 15.643], [7.324, 1.492, 15.152], [6.037, 4.37, 15.741], [3.465, 8.612, 15.683], [8.651, 6.542, 17.303], [1.515, 2.834, 15.92], [6.235, 11.065, 18.275], [6.852, 10.666, 16.377], [9.322, 8.664, 17.526], [5.033, 2.465, 14.531], [2.034, 0.925, 17.111], [0.524, 6.602, 14.501], [5.368, 7.243, 14.35], [9.651, 2.95, 16.488], [1.9, 7.81, 20.806]]}, "notes_on_the_results": {"known_limit": "Where our DFT code holds a lanthanide's 4f shell in the core, it uses pslibrary's PAW files with an added f projector. That projector was set by agreement with VASP, so a repeat in VASP isn't wholly independent. "}, "run_times": ["melt and quench of 2 cells with the learned potential PET-MAD, 64 runs (166 atoms): 3,091 to 5,809 s each on 4 vCPUs (AMD EPYC, Intel Xeon).", "r²SCAN relaxation in our DFT code, 128 runs (166 atoms): 147 to 1,119 s each on 16 vCPUs (AMD EPYC, Intel Xeon).", "HSE06 single point in our DFT code, 4 runs (166 atoms): 480 to 665 s each on 16 vCPUs (AMD EPYC)."]}